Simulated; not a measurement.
{"formula": "GeSb2Te4", "space_group": "R3m", "property": "one free layer's structure and bands, and the energy to peel it off the crystal", "method": {"name": "r²SCAN+rVV10", "program": "dft", "known_error": "In our tests its exfoliation energies lay within the wide scatter of measurements for three crystals and 35% under the one measurement for a fourth, the gaps of 11 monolayers were on average a fifth narrower than tunnelling spectra give on a substrate (which itself narrows them), and the ionisation energies of three dichalcogenides were within 0.15 eV of the usual values on a substrate, so that with the narrow gaps their affinities came out 0.4 to 0.6 eV too large, while wide-gap BN's ionisation energy was 1.5 eV too small."}, "notes": ["A layer's two faces differ, and the crystal's layers all point one way, so the free layer's energy includes that of the field across it, which the crystal lacks.", "The layer is polar, so its ionisation energies and affinities are for its lower face and then its upper one, by the heights in its structure.", "The layer's values leave out spin–orbit coupling, which can narrow a gap by several tenths of an eV, and move its edges, where they have Sb or Te states.", "The shortest contact between the crystal's layers is Te–Te.", "The layer was relaxed with about 14 Å of vacuum between its images, keeping its symmetry, and wasn't tested for distortions or unstable vibrations. Its cell is converged to about 0.3% by its stress, with any steps made between relaxations in fixed cells.", "The space group and the ground state are the bulk crystal's, as are the sizes of the errors in the later notes, though their warnings about the method hold for the layer too.", "The remaining notes are on the crystal's structure and ground state.", "Without spin–orbit coupling, a narrow gap in r²SCAN+rVV10 of a compound of Sb, Te, Hg or Tl can be too wide as well as too narrow.", "With spin–orbit coupling a gap in r²SCAN+rVV10 is usually too narrow, so it needn't be nearer the real one than the gap without."], "caution": "Some of these results are doubtful; see the notes after them.", "structure": {"free_layer": {"layer_group_in_its_standard_setting": "p3m1", "cell": {"a": 4.217, "b": 4.217, "gamma": 120.0}, "columns": ["element", "x", "y", "height_Å"], "atoms": [["Ge", 0.3333, 0.6667, 4.141], ["Sb", 0.6667, 0.3333, -3.819], ["Sb", 0.0, 0.0, 0.213], ["Te", 0.0, 0.0, -5.537], ["Te", 0.3333, 0.6667, -1.807], ["Te", 0.6667, 0.3333, 1.952], ["Te", 0.0, 0.0, 5.537]], "relaxed_in": "r²SCAN+rVV10"}, "bulk_crystal": {"cell": {"a": 4.243, "c": 41.948}, "sites": [["Ge", "3a", 0, 0, 0], ["Sb", "3a", 0, 0, 0.1452], ["Sb", "3a", 0, 0, 0.5739], ["Te", "3a", 0, 0, 0.2821], ["Te", "3a", 0, 0, 0.4379], ["Te", "3a", 0, 0, 0.7], ["Te", "3a", 0, 0, 0.8603]], "relaxed_in": "r²SCAN+rVV10", "starting_structure": "a calculated one from the Materials Project"}}, "values": {"exfoliation_energy_meV_per_Å2": 21.0, "exfoliation_energy_meV_per_atom": 47, "layer_band_gap_eV": 0.51, "layer_gap_is_direct": false, "layer_least_direct_gap_eV": 0.63, "layer_valence_top_at": "a point 0.2 of the way from Γ to M", "layer_conduction_bottom_at": "a point 0.1 of the way from Γ to M", "layer_ionisation_energy_eV": [4.66, 5.2], "layer_electron_affinity_eV": [4.15, 4.69], "layer_step_in_vacuum_level_eV": 0.54, "layer_magnetic_order": "none", "layer_thickness_between_outermost_nuclei_Å": 11.07, "layer_strain_when_freed_percent": -0.6, "layer_spacing_in_the_crystal_Å": 13.98, "shortest_contact_between_layers_Å": 3.86}, "ground_state": {"method": "r²SCAN+rVV10", "program": "dft", "energy_above_hull_meV_per_atom": 15, "magnetic_order": "none"}, "notes_on_the_results": {"notes": ["Where the edges lie is less sure than the gap, since other valleys may come close.", "The layer's gap in HSE06 isn't given, since that is set up only for a layer with a gap of its own whose two faces' vacuum levels differ by under 0.5 eV.", "In the DFT code's r²SCAN+rVV10, with no dipole correction, the layer's gap is none, or under 0.05 eV, with spin–orbit coupling and 0.52 eV without. Without the dipole correction, the field of the layer's images can move both these results, so neither can be set against the 0.51 eV that it has with that correction. The coupling may close that gap. The coupling may have inverted the bands, which wasn't tested.", "The gap with spin–orbit coupling isn't given as a value, since its run lacks a dipole correction.", "The remaining notes are on the crystal's structure and ground state.", "Another structure of this formula, one from Alexandria in space group R-3m, lies 7 meV per atom below the crystal."]}, "run_times": {"this_property": ["r²SCAN+rVV10 single point, 7 runs (7 atoms): from 7 s (64 k-points, cell with vacuum) to 21 s (192 k-points) on 4 vCPUs (AMD EPYC), summing to 87 s.", "r²SCAN+rVV10 single point (7 atoms, 192 k-points): 9 s on 16 vCPUs (AMD EPYC).", "r²SCAN+rVV10 relaxation in a fixed cell, 3 runs (7 atoms, 64 k-points, cell with vacuum, 5 steps): 13 s each on 4 vCPUs (AMD EPYC), summing to 39 s.", "r²SCAN+rVV10 single point with band energies, 2 runs (7 atoms, 64 k-points, bands at 72 k-points, cell with vacuum): 10 to 14 s each on 16 vCPUs (AMD EPYC).", "r²SCAN+rVV10 single point with band energies, 10 runs (7 atoms, 64 k-points, cell with vacuum): from 11 s (bands at 12 k-points) to 24 s (bands at 43 k-points) on 4 vCPUs (AMD EPYC), summing to 3.1 min.", "r²SCAN+rVV10+SOC single point with band energies (7 atoms, 36 k-points, bands at 11 k-points, cell with vacuum): 12 s on 16 vCPUs (AMD EPYC).", "Together these used 33 vCPU-minutes."]}}